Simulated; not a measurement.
{"formula": "Mg2CoGa", "space_group": "P6_3/mmc", "property": "magnetic moments under pressure", "method": {"name": "r²SCAN, from cells of slightly less and more volume with the shape and atoms relaxed, at 0 K", "program": "dft", "known_error": "In our tests of r²SCAN on three strongly magnetic metals, the net moment's fall with pressure was within 12% of the measured one in two of them, but three times too small in YFe₂, and in 29 crystals whose d ln m/d ln V was 1 or more, another meta-GGA found no magnetic order in half, and typically differed by a factor of two in the rest."}, "notes": ["The remaining notes are on the crystal's structure and ground state.", "r²SCAN puts the magnetic metals Cr, Fe and Co too low in energy beside many of their compounds, so one that has been made can seem unstable, most of all where that element is among its competing phases.", "r²SCAN can give a metal moments that are too large, or that the real one lacks, and can choose the wrong order."], "caution": "The crystal's structure or ground state is in some doubt; see the notes after the results.", "values": {"log_moment_slope_with_log_volume": 2.06, "hydrostatic_bulk_modulus_GPa": 66.4}, "structure": {"cell": {"a": 4.207, "c": 8.705}, "sites": [["Mg", "4f", "1/3", "2/3", 0.5853], ["Co", "2c", "1/3", "2/3", 0.25], ["Ga", "2b", 0, 0, 0.25]], "relaxed_in": "r²SCAN", "starting_structure": "a calculated one from the Alexandria database"}, "ground_state": {"method": "r²SCAN", "program": "dft", "energy_above_hull_meV_per_atom": 119, "magnetic_order": "antiferromagnetic"}, "notes_on_the_results": {"notes": ["With 2% less and more volume (steps of 0.02 in ln V), and the shape and atoms relaxed, in the same magnetic order, the pressure changes by +1.39 and −1.27 GPa, which is a bulk modulus of 66.4 GPa. Each 1% of volume changes a by 0.22% and c by 0.56%.", "The integral of the spin density's size, which is 0.39 μB per atom, changes by −4.23% when squeezed and by +4.03% when stretched, so d ln m/d ln V is 2.06.", "The remaining notes are on the crystal's structure and ground state.", "In its magnetic order, a distortion strains the crystal by up to 1.0% and shifts atoms by up to 0.01 Å, which is averaged out in the structure that is given."]}, "run_times": {"this_property": ["r²SCAN relaxation in a fixed cell, 9 runs (16 atoms, 405 k-points, spin-polarised): from 28 s to 95 s (both of those: 3 steps) on 16 vCPUs, summing to 7.3 min."]}}